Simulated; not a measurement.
{"formula": "Ba3InNb2O9", "space_group": "P-3m1", "property": "plasma frequency and Fermi velocity", "method": {"name": "r²SCAN", "program": "The DFT code and BoltzTraP2 26.3.1", "known_error": "In our tests on 28 metals, its plasma frequencies missed the measured ones by 13% in the median and were mostly too high, most of all in the magnets Fe and FeSn, at 1.7 and 2.6 times the measured."}, "notes": ["BoltzTraP2 interpolated the bands from 168 irreducible k-points. The sums over the Fermi surface are at 300 K, without spin–orbit coupling. The plasma frequency is Drude's, unscreened. All electrons are taken to have one mean free path λ, which isn't calculated. Correlations that make electrons heavier are left out.", "These are the figures of the magnetic order that is given, and can change much with that order.", "The remaining notes are on the crystal's structure and ground state.", "Without a U, r²SCAN can turn an insulating oxide or halide with moments into a metal.", "r²SCAN can give a metal moments that are too large, or that the real one lacks, and can choose the wrong order."], "caution": "Some of these results are doubtful; see the notes after them.", "values": {"plasma_frequency_eV": 1.76, "rms_fermi_velocity_1e5_m_per_s": 3.03, "resistivity_times_mean_free_path_1e-16_ohm_m2": 48.8, "lowest_plasma_frequency_eV": 0.14, "highest_plasma_frequency_eV": 2.15, "resistivity_times_mean_free_path_along_best_axis_1e-16_ohm_m2": 32.6, "resistivity_times_mean_free_path_along_worst_axis_1e-16_ohm_m2": null}, "structure": {"cell": {"a": 5.853, "c": 7.169}, "sites": [["Ba", "1a", 0, 0, 0], ["Ba", "2d", "1/3", "2/3", 0.3374], ["In", "1b", 0, 0, 0.5], ["Nb", "2d", "1/3", "2/3", 0.8354], ["O", "3e", 0.5, 0, 0], ["O", "6i", 0.1725, 0.8275, 0.6761]], "relaxed_in": "r²SCAN", "starting_structure": "a calculated one from the Alexandria database"}, "ground_state": {"method": "r²SCAN", "program": "dft", "energy_above_hull_meV_per_atom": 50, "magnetic_order": "antiferromagnetic", "kind_of_order_is_decided_in_this_method": false}, "notes_on_the_results": {"notes": ["The plasma frequency is 2.15 eV in the ab plane and 0.14 along c, with a root mean square of 1.76. On their own k-mesh, these sums have 0.18 states per eV and atom at the Fermi level.", "The resistivity times λ is 32.6 × 10⁻¹⁶ Ω m² in the ab plane and 6900 along c, with a harmonic mean of 48.8. A product of over 999 isn't given as a value, since it is only rough, and the k-mesh's noise can make it far too low.", "A plasma frequency under 0.2 eV may be mostly the k-mesh's noise.", "The remaining notes are on the crystal's structure and ground state.", "The magnetic order is undecided, since the lowest states are too close to rank with confidence.", "The Nb ions lie on a symmetry axis and, by a rough count from the net moment, may have their d level partly filled, and no run started from a Jahn–Teller distortion that alternates from ion to ion. So r²SCAN could have missed a gap that needs such a distortion, or an order of the orbitals or charges.", "The ground state's Fermi level lies about 0.3 eV above a gap of about 3.2 eV, with 2 electrons between them for every 30 atoms."]}, "run_times": {"this_property": ["r²SCAN single point with band energies, 5 runs (30 atoms, 243 k-points, spin-polarised): from 26 s (bands at 31 k-points) to 2.5 min (bands at 320 k-points) on 16 vCPUs (AMD EPYC), summing to 6.8 min.", "BoltzTraP2, band interpolation and Boltzmann transport, 3 runs (30 atoms, 12 bands): from 2 s (31 irreducible k-points) to 2 s (168 irreducible k-points) on 4 vCPUs (Intel Xeon), summing to 6 s.", "Together these used 1.8 vCPU-hours."]}}